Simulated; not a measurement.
{"formula": "C13H16O5", "space_group": "C2", "property": "refractive index and optical absorption", "method": {"name": "r²SCAN+rVV10 by independent particles, moved to HSE06's gap, without excitons, local fields, phonons or spin–orbit coupling", "program": "dft", "known_error": "In our tests on three crystals of molecules or rare-gas atoms the refractive index was 6 to 9% too high, partly because their relaxed cells are denser than the measured ones."}, "notes": ["Local fields, which are strong in a molecule or a molecular ion, would lower the index most along its bonds, and can halve the birefringence, though they hardly changed a carbonate's.", "The onsets rest on HSE06's gap, which is too narrow in such crystals, and leave out excitons, which lower a real edge and so take back much of that error, or reverse it. In our two tests, that gap lay 0.3 and 0.4 eV above the measured edge of absorption.", "The remaining notes are on the crystal's structure and ground state.", "In a crystal of molecules, the gap in r²SCAN+rVV10 was typically 35 to 45% narrower than by G₀W₀ in our tests."], "structure": {"cell": {"a": 11.769, "b": 5.583, "c": 17.602, "beta": 101.11}, "sites": [["C", "4c", 0.0111, 0, 0.3865], ["C", "4c", 0.0285, 0.8021, 0.7242], ["C", "4c", 0.0535, 0.5185, 0.9098], ["C", "4c", 0.0946, 0.6752, 0.6694], ["C", "4c", 0.093, 0.7048, 0.2789], ["C", "4c", 0.1024, 0.3625, 0.8635], ["C", "4c", 0.1153, 0.7174, 0.9429], ["C", "4c", 0.1392, 0.9355, 0.4052], ["C", "4c", 0.1646, 0.7076, 0.3621], ["C", "4c", 0.214, 0.4033, 0.8501], ["C", "4c", 0.2239, 0.1005, 0.1154], ["C", "4c", 0.2269, 0.7569, 0.9306], ["C", "4c", 0.235, 0.736, 0.201], ["H", "4c", 0.0076, 0.1577, 0.5812], ["H", "4c", 0.0334, 0.4867, 0.0803], ["H", "4c", 0.0529, 0.211, 0.8361], ["H", "4c", 0.0708, 0.4872, 0.6604], ["H", "4c", 0.0756, 0.8101, 0.7839], ["H", "4c", 0.0777, 0.8421, 0.9782], ["H", "4c", 0.0873, 0.518, 0.2587], ["H", "4c", 0.1268, 0.8243, 0.5106], ["H", "4c", 0.1374, 0.1312, 0.1261], ["H", "4c", 0.1881, 0.6939, 0.6892], ["H", "4c", 0.1842, 0.0874, 0.3854], ["H", "4c", 0.1966, 0.4781, 0.4467], ["H", "4c", 0.1969, 0.1768, 0.7512], ["H", "4c", 0.201, 0.5746, 0.1684], ["H", "4c", 0.2249, 0.4106, 0.0428], ["H", "4c", 0.2429, 0.2075, 0.6409], ["O", "4c", 0.0207, 0.0422, 0.6935], ["O", "4c", 0.0604, 0.8055, 0.5979], ["O", "4c", 0.1374, 0.4978, 0.3996], ["O", "4c", 0.1439, 0.8521, 0.2288], ["O", "4c", 0.1798, 0.9163, 0.4858]], "relaxed_in": "r²SCAN+rVV10", "starting_structure": "a measured one from the Crystallography Open Database"}, "values": {"refractive_index_at_long_wavelengths": 1.66, "electronic_permittivity": 2.74, "refractive_index_at_589_nm": 1.68, "refractive_index_at_589_nm_by_polarisation": {"at 35° from c": 1.62, "along b": 1.69, "at 24° from a": 1.72}, "birefringence_at_long_wavelengths": 0.093, "birefringence_at_589_nm": 0.103, "abbe_number": 41, "onset_of_direct_absorption_at_1_per_μm_eV": 5.36, "onset_above_band_gap_eV": 0.15, "onset_of_direct_absorption_at_10_per_μm_eV": 5.67, "direct_absorption_at_589_nm_per_μm": 0, "efficiency_of_an_ideal_solar_cell_0.5_μm_thick_by_direct_absorption_percent": 0.0}, "ground_state": {"method": "r²SCAN+rVV10", "program": "dft", "energy_above_hull_meV_per_atom": 227, "magnetic_order": "none"}, "notes_on_the_results": {"notes": ["Every transition is moved up by 1.14 eV, which makes the least direct gap 5.29 eV, as in HSE06. The band gap in HSE06 is 5.21 eV, and without phonons nothing is absorbed between the two.", "The transition across r²SCAN+rVV10's least direct gap, at Γ, is weak: its Kane energy 2|p|²/m is 0.01 eV, as a mean over polarisations. The first transition at that point whose mean Kane energy is 1 eV or more lies 1.24 eV higher.", "Some polarisation reaches 1 per μm at 5.33 eV, and at 5.52 eV all of them do, a spread of 0.19 eV. The first polarisation lies at 22° from c and the last along a, 58° apart.", "Up to 12 eV, the mean ε₂, smoothed by 0.1 eV, has a peak of 4.5 at 6.5 eV.", "The remaining notes are on the crystal's structure and ground state.", "Its volume ends 7% smaller than in the measured structure from which it began. The calculation leaves out thermal and zero-point expansion."]}, "run_times": {"this_property": ["HSE06 single point with band energies (68 atoms, 12 k-points, bands at 3 k-points): 66 s on 16 vCPUs (Intel Xeon).", "r²SCAN+rVV10 single point with independent-particle optics (68 atoms, 36 k-points, 18-point k-mesh for the optics, 247 bands, k·p interpolation between the k-points): 89 s on 16 vCPUs (Intel Xeon).", "r²SCAN+rVV10 single point with independent-particle optics (68 atoms, 36 k-points, 1 k-point for the optics, 97 empty bands): 54 s on 16 vCPUs (Intel Xeon).", "Together these used 56 vCPU-minutes."]}}